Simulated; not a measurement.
{"formula": "Hf4Ni3Ir", "space_group": "Pmm2", "property": "Bader charges", "method": {"name": "r²SCAN, with Bader's analysis of the density", "program": "our DFT code", "known_error": "In our tests on over 100 crystals, our DFT code's and VASP's mean charges of an element differed by 0.01 e in the median, and by about 0.3 e at most, in perchlorates, where our DFT code's match a calculation with all the electrons."}, "notes": ["Sites are numbered by element in the order of the structure's list, and are given only where an element's atoms differ by 0.05 e or more.", "A Bader charge is not an oxidation state: in a salt it's usually smaller, and in an alloy it also counts how the atoms share the space.", "Our own script averages the atoms' charges, and gives any maximum of the density on a bond between two like atoms of a non-metal or metalloid to those atoms.", "Electrons between the atoms, as in an electride, count as an atom's unless the density has a maximum there.", "The values leave out spin–orbit coupling."], "values": {"mean_charges_e": {"Hf": 1.56, "Ni": -1.39, "Ir": -2.05}, "charges_of_unlike_sites_e": {"Hf1": 1.64, "Hf2": 1.55, "Hf3": 1.49, "Hf4": 1.55, "Ni1": -1.45, "Ni2": -1.47, "Ni3": -1.26}, "mean_basin_volumes_Å3": {"Hf": 14.0, "Ni": 17.7, "Ir": 23.4}}, "structure": {"cell": {"a": 3.252, "b": 4.14, "c": 9.846}, "sites": [["Hf", "1a", 0, 0, 0], ["Hf", "1b", 0, 0.5, 0.2894], ["Hf", "1c", 0.5, 0, 0.5047], ["Hf", "1d", 0.5, 0.5, 0.7797], ["Ni", "1a", 0, 0, 0.7234], ["Ni", "1b", 0, 0.5, 0.5615], ["Ni", "1c", 0.5, 0, 0.2385], ["Ir", "1d", 0.5, 0.5, 0.0575]], "relaxed_in": "r²SCAN", "starting_structure": "a calculated one from the Alexandria database"}, "ground_state": {"method": "r²SCAN", "program": "our DFT code", "energy_above_hull_meV_per_atom": 12, "magnetic_order": "none"}, "run_times": {"this_property": ["Our DFT code, r²SCAN single point with Bader charges (8 atoms, 672 k-points): 1.9 min on 4 vCPUs (AMD EPYC)."]}}